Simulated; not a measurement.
{"material": "amorphous SiO₂/largely crystalline HfO₂ with an oxide layer of Ra, at 3.6×10¹⁴ cations/cm²", "family": "thinner and thicker dipole layers between amorphous silica and largely crystalline hafnia", "design": {"dopant": "Ra", "codopant": null, "share": 50, "cations": 4}, "added_cations_1e14_per_cm2": {"Ra": 3.63}, "method": "Learned potentials made this structure. NEP89 quenched the two films, and PET-MAD relaxed them, and then, with every mass set to 25 u, melted the middle of the stack at 5000 K, held it at 3200 K for 4.5 ps, cooled it to 1400 K in 9 ps and then to 100 K, and relaxed it. r²SCAN at 500 eV (PAW, Γ point, dipole correction) then relaxed it for up to 12 steps, towards 0.12 eV/Å. Atoms tagged 0 stayed where the potentials put them, and those tagged 2 moved as one body. The undoped stacks' and crystalline oxides' values were calculated beforehand in the DFT code, with the same PAW files. A threshold shift is the vacuum step of a blank, which is the same stack with a layer of HfO₂, less this stack's. The blank's layer has as many cations as this one. What HSE06 adds to the blank is taken from a blank with eight. No cell was tested for whether bonds still join the silica to the hafnia.", "check_against_measurements": "At this dose the method failed its check. With La, Al and Y, mean shifts from the blank were 0.165 V off, where predicting no shift gives 0.166, though the three came out in the measured order. From the stack with no layer, which wasn't the check's zero, they were 0.05 V off. The measured values were interpolated or scaled from other doses, and the other elements and quantities are unchecked at this one. No measured shift was compared for Ra.", "limits": "There is no silicon channel, gate metal or fixed charge, and the layer was put at the interface by hand. The potentials have no explicit long-range electrostatics. PET-MAD's energies favour large dipoles more than r²SCAN's do, so it probably exaggerates differences between layers. The slab's free faces can set its gap. The melt's height is fixed by an assumed volume for each oxide, which the added thickness mostly repeats.", "note": "This is one small glass. Its step scatters from glass to glass by 0.6 to 1.2 V, depending on the layer, so only the mean of many is a prediction. A state's shares are as the DFT code divides it among the atoms, and another division would give other shares.", "zero_of_the_shifts": "The blank only adds HfO₂ to HfO₂, which should shift nothing, yet its vacuum step lies 0.21 ± 0.05 V from that of the stack with no layer, for an unknown cause. So the zero of these shifts is unsure by about that much, and those from the blank were mostly more negative than the measured ones.", "threshold_shift_of_all_cells_V": {"mean": -0.875, "standard_error": 0.082, "cells": 128, "mean_from_the_stack_with_no_layer": -0.662}, "r2SCAN": {"vacuum_step_hafnia_less_silica_eV": -1.247, "slab_gap_eV": 4.218, "highest_filled_state_shares": {"O": 0.92, "Si": 0.04, "Hf": 0.01, "Ra": 0.03}, "lowest_empty_state_shares": {"O": 0.54, "Si": 0.01, "Hf": 0.32, "Ra": 0.12}, "threshold_shift_V": 0.734, "largest_force_left_eV_per_angstrom": 0.34, "dopants": {"Ra": {"effective_coordination_number": 4.94, "oxygen_bond_angstrom": 2.765, "share_of_its_oxygens_on_Si": 0.59, "share_of_its_oxygens_on_Hf": 0.53}}, "Si_O_Si_bridges": 45, "oxygens_on_one_Si": 6, "O_O_bonds": 0}, "structure_from_the_learned_potentials": {"cell_angstrom": [10.5, 10.5, 28.0], "elements": "O O O Si O O Si O O Si Si Si O O Si Si O Si O Si O Si Si Si O O Si O Si O O O Si Si O O Si O O Si O O Si O O O O O O O O O O Si O Si Si O O Si O O O O O O O O Si O O O O Hf Hf O O O O O O O O Hf Hf O O Hf O O O Hf O O O O Hf Hf O O O O Hf O Hf O O O Hf O Hf Hf O O O O O Hf Hf Hf O O O Hf Hf O O Hf O Hf O O O Hf O Hf O O O O Hf O Hf O Ra O O O Ra Ra O Ra", "tags": "01101111001111000100001000001101110101111011110100001100111001111000101021211221222121121211111111222211122221221211122112212211122222112112221111111111", "positions_angstrom": [[9.99, 1.163, 5.237], [6.762, 1.037, 10.82], [5.181, 10.205, 12.274], [6.334, 0.602, 7.027], [10.224, 8.163, 9.176], [7.573, 5.624, 12.323], [6.857, 4.244, 11.858], [0.554, 9.295, 11.351], [8.33, 4.993, 7.729], [7.31, 4.896, 8.994], [10.478, 1.838, 9.169], [4.116, 8.918, 9.481], [8.55, 9.75, 10.441], [0.568, 2.877, 10.253], [10.016, 8.405, 7.618], [2.273, 7.023, 6.847], [2.165, 5.665, 5.949], [7.623, 6.899, 11.318], [5.89, 4.426, 8.313], [10.462, 2.546, 6.026], [2.137, 4.033, 8.018], [7.879, 7.685, 5.804], [4.02, 3.74, 11.224], [8.198, 4.75, 6.113], [9.816, 9.944, 7.117], [5.176, 10.099, 6.475], [4.969, 8.501, 6.697], [7.59, 0.715, 6.008], [6.172, 3.388, 14.583], [7.304, 6.365, 9.797], [8.616, 7.689, 7.241], [4.549, 2.213, 11.157], [1.032, 4.014, 11.323], [9.765, 8.687, 10.61], [2.608, 6.528, 8.372], [7.405, 3.907, 10.346], [9.007, 10.452, 5.792], [2.573, 3.678, 11.987], [3.766, 4.556, 9.87], [7.809, 0.491, 9.712], [2.599, 0.387, 11.515], [3.49, 7.952, 6.252], [5.081, 8.509, 12.195], [9.121, 7.492, 11.485], [8.89, 1.635, 9.454], [4.619, 3.182, 14.309], [8.546, 9.016, 5.04], [0.069, 4.211, 12.532], [6.987, 0.029, 8.392], [0.841, 7.789, 6.896], [8.214, 6.169, 5.27], [1.482, 3.083, 5.665], [4.382, 8.055, 10.817], [5.159, 0.737, 10.967], [6.249, 7.796, 5.959], [5.566, 3.624, 6.914], [2.436, 5.139, 9.157], [6.659, 8.052, 11.958], [0.804, 0.484, 9.404], [2.477, 4.132, 6.433], [10.492, 2.224, 7.609], [7.097, 3.219, 13.116], [4.7, 10.438, 9.662], [2.517, 9.142, 9.408], [4.383, 7.98, 13.481], [5.664, 2.043, 7.227], [4.088, 3.887, 6.286], [4.992, 8.235, 8.286], [1.701, 10.131, 10.465], [6.736, 4.058, 5.866], [1.32, 5.287, 10.32], [9.41, 3.754, 5.683], [3.659, 0.286, 20.946], [9.105, 0.235, 18.8], [2.247, 5.543, 21.431], [6.543, 4.862, 15.221], [2.58, 5.551, 19.322], [8.868, 2.044, 22.911], [8.87, 9.04, 22.912], [5.059, 5.516, 19.043], [1.132, 0.293, 21.146], [6.383, 3.794, 21.146], [0.81, 9.044, 22.958], [6.556, 5.455, 17.57], [10.163, 0.292, 22.538], [10.482, 0.091, 17.205], [2.569, 3.892, 17.297], [2.248, 9.043, 21.431], [6.874, 2.152, 15.42], [8.868, 5.544, 22.913], [10.331, 5.575, 19.228], [9.247, 3.799, 18.892], [0.104, 7.26, 17.279], [10.303, 9.007, 19.152], [7.776, 5.546, 19.267], [7.608, 0.269, 17.373], [3.982, 7.255, 18.764], [6.718, 2.149, 17.514], [8.911, 7.287, 20.954], [3.618, 9.041, 22.904], [8.911, 0.288, 20.955], [0.809, 2.044, 22.959], [1.172, 9.005, 17.704], [2.495, 8.994, 19.276], [1.271, 5.575, 17.818], [6.384, 0.295, 21.146], [3.658, 3.79, 20.948], [1.13, 3.793, 21.143], [4.911, 7.293, 22.533], [10.262, 2.011, 18.831], [7.499, 9.044, 21.439], [2.246, 2.044, 21.431], [7.782, 8.967, 19.227], [6.057, 2.043, 22.959], [7.948, 3.813, 17.351], [7.787, 2.072, 19.285], [2.522, 0.239, 17.219], [4.911, 0.292, 22.531], [10.163, 3.792, 22.537], [1.176, 2.037, 17.3], [2.547, 2.05, 19.237], [1.133, 7.292, 21.145], [6.384, 7.294, 21.148], [3.922, 3.719, 18.776], [4.911, 3.793, 22.532], [6.058, 5.542, 22.96], [6.21, 9.342, 15.521], [6.584, 8.816, 17.311], [5.048, 1.72, 18.595], [7.498, 2.044, 21.438], [3.616, 2.041, 22.902], [3.618, 5.544, 22.903], [0.811, 5.542, 22.958], [10.163, 7.292, 22.537], [0.87, 2.169, 15.399], [9.125, 7.278, 18.845], [3.66, 7.289, 20.946], [4.967, 9.158, 18.552], [2.595, 7.217, 17.271], [8.908, 3.791, 20.955], [7.498, 5.544, 21.44], [6.058, 9.045, 22.959], [3.708, 0.275, 18.855], [0.085, 4.006, 17.262], [7.634, 10.434, 13.964], [5.314, 7.064, 17.11], [5.38, 3.766, 17.327], [5.248, 4.575, 11.901], [2.849, 1.262, 13.937], [9.544, 4.15, 14.76], [7.855, 7.176, 17.228], [4.085, 5.988, 14.863]]}, "structure_after_r2SCAN": {"cell_angstrom": [10.5, 10.5, 28.0], "elements": "O O O Si O O Si O O Si Si Si O O Si Si O Si O Si O Si Si Si O O Si O Si O O O Si Si O O Si O O Si O O Si O O O O O O O O O O Si O Si Si O O Si O O O O O O O O Si O O O O Hf Hf O O O O O O O O Hf Hf O O Hf O O O Hf O O O O Hf Hf O O O O Hf O Hf O O O Hf O Hf Hf O O O O O Hf Hf Hf O O O Hf Hf O O Hf O Hf O O O Hf O Hf O O O O Hf O Hf O Ra O O O Ra Ra O Ra", "tags": "01101111001111000100001000001101110101111011110100001100111001111000101021211221222121121211111111222211122221221211122112212211122222112112221111111111", "positions_angstrom": [[9.99, 1.163, 5.237], [6.732, 1.141, 10.702], [5.297, 10.184, 12.156], [6.334, 0.602, 7.027], [10.163, 8.129, 9.177], [7.56, 5.46, 12.329], [6.91, 4.053, 11.807], [0.486, 9.247, 11.315], [8.33, 4.993, 7.729], [7.31, 4.896, 8.994], [10.523, 1.82, 9.17], [4.089, 8.888, 9.468], [8.46, 9.711, 10.466], [0.605, 2.855, 10.252], [10.016, 8.405, 7.618], [2.273, 7.023, 6.847], [2.165, 5.665, 5.949], [7.56, 6.777, 11.378], [5.89, 4.426, 8.313], [10.462, 2.546, 6.026], [2.137, 4.033, 8.018], [7.879, 7.685, 5.804], [3.997, 3.67, 11.188], [8.198, 4.75, 6.113], [9.816, 9.944, 7.117], [5.176, 10.099, 6.475], [4.969, 8.501, 6.697], [7.59, 0.715, 6.008], [6.26, 2.712, 14.374], [7.264, 6.337, 9.826], [8.616, 7.689, 7.241], [4.432, 2.146, 10.969], [1.043, 4.013, 11.331], [9.679, 8.646, 10.603], [2.608, 6.528, 8.372], [7.473, 3.858, 10.277], [9.007, 10.452, 5.792], [2.576, 3.692, 11.97], [3.767, 4.6, 9.886], [7.808, 0.495, 9.707], [2.612, 0.213, 11.501], [3.49, 7.952, 6.252], [5.027, 8.535, 12.173], [9.026, 7.478, 11.524], [8.95, 1.577, 9.47], [4.72, 2.64, 14.069], [8.546, 9.016, 5.04], [0.063, 4.177, 12.531], [6.987, 0.029, 8.392], [0.841, 7.789, 6.896], [8.214, 6.169, 5.27], [1.482, 3.083, 5.665], [4.391, 8.016, 10.787], [5.173, 0.732, 10.879], [6.249, 7.796, 5.959], [5.566, 3.624, 6.914], [2.425, 5.141, 9.166], [6.547, 7.847, 12.087], [0.847, 0.46, 9.383], [2.477, 4.132, 6.433], [10.492, 2.224, 7.609], [7.186, 2.897, 12.921], [4.667, 10.401, 9.608], [2.483, 9.052, 9.378], [4.182, 8.222, 13.456], [5.664, 2.043, 7.227], [4.088, 3.887, 6.286], [4.992, 8.235, 8.286], [1.678, 10.041, 10.442], [6.736, 4.058, 5.866], [1.294, 5.288, 10.309], [9.41, 3.754, 5.683], [3.851, -0.83, 20.677], [9.232, -0.862, 18.502], [2.438, 4.426, 21.162], [6.738, 4.06, 15.19], [2.736, 4.44, 19.04], [9.059, 0.928, 22.641], [9.061, 7.924, 22.642], [5.196, 4.422, 18.788], [1.323, -0.823, 20.876], [6.574, 2.678, 20.877], [1.002, 7.928, 22.688], [6.701, 4.38, 17.315], [10.355, -0.824, 22.269], [10.56, -1.065, 16.919], [2.702, 2.714, 17.047], [2.44, 7.926, 21.162], [6.918, 1.337, 15.058], [9.06, 4.428, 22.644], [10.532, 4.482, 18.96], [9.406, 2.719, 18.614], [0.275, 6.164, 17.023], [10.473, 7.917, 18.907], [7.971, 4.426, 19.021], [7.745, -0.788, 17.006], [4.136, 6.175, 18.493], [6.861, 1.101, 17.195], [9.103, 6.171, 20.684], [3.809, 7.924, 22.635], [9.103, -0.828, 20.686], [1.001, 0.927, 22.69], [1.318, 7.914, 17.44], [2.655, 7.889, 19.01], [1.456, 4.471, 17.524], [6.575, -0.821, 20.876], [3.85, 2.674, 20.678], [1.322, 2.676, 20.874], [5.103, 6.176, 22.263], [10.396, 0.897, 18.553], [7.691, 7.928, 21.169], [2.438, 0.928, 21.161], [7.955, 7.903, 18.961], [6.249, 0.927, 22.69], [8.114, 2.72, 17.087], [7.924, 0.956, 18.997], [2.623, -0.831, 16.96], [5.102, -0.824, 22.262], [10.355, 2.676, 22.268], [1.268, 0.959, 17.017], [2.716, 0.944, 19.023], [1.324, 6.176, 20.876], [6.576, 6.178, 20.878], [4.077, 2.608, 18.5], [5.103, 2.676, 22.263], [6.25, 4.426, 22.691], [6.57, 7.992, 15.209], [6.773, 7.711, 17.081], [5.191, 0.595, 18.245], [7.69, 0.928, 21.168], [3.808, 0.925, 22.632], [3.81, 4.428, 22.633], [1.003, 4.425, 22.688], [10.355, 6.176, 22.268], [0.82, 1.048, 15.172], [9.33, 6.168, 18.589], [3.852, 6.172, 20.677], [5.116, 8.104, 18.274], [2.775, 6.133, 16.98], [9.1, 2.675, 20.686], [7.69, 4.427, 21.17], [6.249, 7.929, 22.69], [3.843, -0.81, 18.581], [0.23, 2.926, 17.015], [8.065, 9.558, 14.005], [5.5, 6.032, 16.941], [5.545, 2.681, 17.098], [5.296, 4.398, 11.88], [3.181, 0.449, 13.98], [9.576, 3.19, 14.549], [8.044, 6.088, 17.032], [4.594, 5.821, 14.42]]}, "run_times": ["melt and quench of 2 cells with the learned potential PET-MAD, 64 runs (152 atoms): 1,861 to 4,522 s each on 4 vCPUs (AMD EPYC, Intel Xeon).", "r²SCAN relaxation, 128 runs (152 atoms): 225 to 1,373 s each on 16 vCPUs (AMD EPYC, Intel Xeon).", "HSE06 single point, 4 runs (152 atoms): 377 to 443 s each on 16 vCPUs (AMD EPYC)."]}